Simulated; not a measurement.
{"formula": "ScBi2", "space_group": "I4/mmm", "property": "electric field gradients and quadrupole couplings", "method": {"name": "r²SCAN+rVV10", "program": "dft", "known_error": "In our tests on 74 crystals, 83 quadrupole couplings of various elements lay typically 10% from the measured ones, and within 25% four times in five, though small ones can be far off."}, "notes": ["The gradients are for atoms at rest. Vzz is the tensor's principal value of largest size. A coupling is the size of eQVzz/h, for the isotope's tabulated quadrupole moment Q (Stone, IAEA, INDC(NDS)-0833, 2021, and for Bi arXiv:2503.19488). The gradients are calculated with harder PAW data than usual, which can change the gradients at elements other than Bi by about a tenth.", "Spin–orbit coupling is left out, which can move the gradients at and beside Bi. In our tests it moved some heavy elements' by next to nothing, and Bi's in Bi₂Se₃ by over half."], "caution": "Some of these results are doubtful; see the notes after them.", "values": {"sites": {"Sc": {"Vzz_1e21_V_per_m2": 2.86, "asymmetry": 0.0, "isotope": "45Sc", "quadrupole_coupling_size_MHz": 15.2, "highest_NQR_line_MHz": 3.25}, "Bi": {"Vzz_1e21_V_per_m2": 47.3, "asymmetry": 0.0, "Vzz_axis": "along c (towards a neighbouring Bi)", "isotope": "209Bi", "quadrupole_coupling_size_MHz": 483, "highest_NQR_line_MHz": 80.5}}}, "structure": {"cell": {"a": 3.882, "c": 11.04}, "sites": [["Sc", "2a", 0, 0, 0], ["Bi", "4e", 0, 0, 0.3608]], "relaxed_in": "r²SCAN+rVV10", "starting_structure": "a calculated one from the Alexandria database"}, "ground_state": {"method": "r²SCAN+rVV10", "program": "dft", "energy_above_hull_meV_per_atom": 134, "magnetic_order": "none"}, "notes_on_the_results": {"notes": ["By Löwdin's projections, Bi's p orbital along the axis of Vzz holds 0.99 electrons, and the two across it 1.24 each on average. These counts move charge from anions to cations, so they compare only between sites with like neighbours, and to about 0.03 electron. In our tests such counts followed large changes of a gradient, but not always those of about 10%.", "At Sc, a coarser mesh of k-points may change the gradient by up to a quarter, or by 0.04 × 10²¹ V/m² where it is small."]}, "run_times": {"this_property": ["r²SCAN+rVV10 single point with electric field gradients (3 atoms, 12,348 k-points, 800 eV cutoff): 30 s on 16 vCPUs (AMD EPYC).", "r²SCAN+rVV10 single point with electric field gradients (3 atoms, 4,500 k-points, 800 eV cutoff): 40 s on 4 vCPUs (Intel Xeon).", "r²SCAN+rVV10 single point (3 atoms, 2,700 k-points): 18 s on 4 vCPUs (Intel Xeon).", "Together these used 12 vCPU-minutes."]}}